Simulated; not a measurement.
{"formula": "SrRuO3", "space_group": "C2/c", "property": "band gap", "method": {"name": "HSE06, without phonons or spin–orbit coupling", "program": "dft", "known_error": "In our one test on a magnet of a 4d or 5d metal HSE06's gap was about 2 eV wider than the measured one, and in 44 magnetic insulators of 3d metals it missed by 0.7 eV on average."}, "notes": ["The least direct gap is taken within one spin.", "HSE06's band edges were sought on its k-mesh, at points where the ground state's bands lie at or near their edges, and where its own levels pointed to a narrower gap. So a place that symmetry doesn't fix is usually taken from those bands, and is only rough.", "Coordinates of k are in the reciprocal axes of the conventional cell.", "The remaining notes are on the crystal's structure and ground state.", "Without a U, r²SCAN can turn an insulating oxide or halide with moments into a metal.", "r²SCAN can give a metal moments that are too large, or that the real one lacks, and can choose the wrong order."], "caution": "Some of these results are doubtful; see the notes after them.", "structure": {"cell": {"a": 10.665, "b": 10.001, "c": 5.238, "beta": 94.34}, "sites": [["Sr", "8f", 0.207, 0.1099, 0.294], ["Ru", "4e", 0, 0.4297, 0.25], ["Ru", "4e", 0, 0.7496, 0.25], ["O", "8f", 0.0962, 0.2943, 0.4502], ["O", "8f", 0.0999, 0.418, 0.9301], ["O", "8f", 0.1277, 0.1229, 0.8416]], "relaxed_in": "r²SCAN", "starting_structure": "a calculated one from the Alexandria database"}, "values": {"band_gap_eV": 0.66, "gap_type": "between opposite spins", "valence_top_at": "zone-boundary point k = (1, 0, 0)", "conduction_bottom_at": "zone-boundary point k = (1, 0, 0)", "least_direct_gap_eV": 1.14, "least_direct_gap_at": "near k = (1, 0, −0.17)"}, "measured": ["Measured on SrRuO3 (Pnma): band gap 0 eV (a metal, no gap)."], "ground_state": {"method": "r²SCAN", "program": "dft", "energy_above_hull_meV_per_atom": 134, "band_gap_eV": 0.0, "magnetic_order": "ferrimagnetic", "kind_of_order_is_decided_in_this_method": false}, "notes_on_the_results": {"notes": ["The valence top is in the minority spin, and the conduction bottom in the other.", "HSE06 can hold up moments and open a false gap in a compound of a 4d or 5d metal that is really a metal, as many ruthenates and molybdates are.", "The structure was relaxed as a metal's, since r²SCAN leaves it no gap.", "The remaining notes are on the crystal's structure and ground state.", "The crystal lies 134 meV per atom above another structure of this formula, one from the Materials Project in space group Pnma.", "The magnetic order is undecided, since the lowest states are too close to rank with confidence.", "Against the structure on which the magnetic orders were first compared, the lowest one's relaxation strains the crystal by up to 1.4% and shifts atoms by up to 0.12 Å.", "The ground state leaves out spin–orbit coupling, which is strong on Ru, and can change or remove the moments, and with them the order and any gap."]}, "run_times": {"this_property": ["HSE06 single point with band energies, 2 runs (20 atoms, 54 k-points, bands at 7 k-points, spin-polarised): 99 s to 2.4 min each on 16 vCPUs (AMD EPYC).", "PBEsol+U single point, 2 runs (20 atoms, 8 k-points, spin-polarised): 9 s each on 4 vCPUs (AMD EPYC).", "PBEsol+U search for the lowest filling of the orbitals (20 atoms, 8 k-points, spin-polarised, light settings): 1.7 min on 4 vCPUs (AMD EPYC).", "Together these used 73 vCPU-minutes."]}}